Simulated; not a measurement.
{"formula": "Cu2IrO5", "space_group": "C2/c", "property": "surface energy and work function", "of": {"face": "(1 0 0)", "termination": "O, with Cu at 0.55 Å beneath it as cut"}, "method": {"name": "r²SCAN on a slab", "program": "dft", "known_error": "In our r²SCAN tests on four faces of Fe and Ni, work functions were 0.25 to 1.0 eV too low, and Fe's mean surface energy matched measurement; other magnets' are untested."}, "notes": ["The slab was started in the crystal's magnetic order, and no other was tried at the face.", "The surface stress is rough: in our test on one face of a metal, it went from 0.8 to 1.9 N/m with the mesh and the thickness.", "The moments are sizes, for each element's outermost atoms, however deep those lie. Each is within a sphere whose radius is about 0.4 of its atom's shortest bond, so a change in that bond at the face changes the value by that alone.", "The cut breaks 10.9 Cu–O (1.87 Å) bonds per nm², for the two new faces together.", "The slab is bare and stoichiometric. A learned potential (PET-OMat) chose its cut and starting positions, from which r²SCAN relaxed it. A reconstruction may have been missed, and no other thickness was tried.", "The values leave out spin–orbit coupling.", "The remaining notes are on the crystal's structure and ground state.", "r²SCAN binds monovalent Cu in oxides too weakly against divalent Cu and the metal, by about 0.1 eV for each Cu atom in our test against measurement. So it makes Cu₂O unstable against CuO and Cu, though the real one is stable.", "Without a U, r²SCAN can turn an insulating oxide or halide with moments into a metal.", "r²SCAN can give a metal moments that are too large, or that the real one lacks, and can choose the wrong order."], "caution": "The crystal's structure or ground state is in some doubt; see the notes after the results.", "values": {"surface_energy_J_per_m2": 0.76, "work_function_eV": 6.06, "tensile_surface_stress_averaged_over_directions_N_per_m": 3.7, "outer_atoms_move_out_from_slab_middle_A": {"O": -0.13}, "moment_within_spheres_of_topmost_atoms_μB": {"Cu": 0.41}, "their_moment_within_spheres_in_the_crystal_μB": {"Cu": 0.59}}, "structure": {"cell": {"a": 9.669, "b": 5.281, "c": 6.977, "beta": 111.84}, "sites": [["Cu", "8f", 0.1281, 0.4767, 0.2183], ["Ir", "4a", 0, 0, 0], ["O", "4e", 0, 0.8306, 0.25], ["O", "8f", 0.0781, 0.3366, 0.4507], ["O", "8f", 0.1899, 0.1389, 0.1454]], "relaxed_in": "r²SCAN", "starting_structure": "a calculated one from the Alexandria database", "slab": {"atoms": 96, "thickness_A": 13.5, "surface_cell": {"a": 6.98, "b": 10.56, "gamma": 89.2}}}, "ground_state": {"method": "r²SCAN", "program": "dft", "energy_above_hull_meV_per_atom": 70, "magnetic_order": "antiferromagnetic"}, "notes_on_the_results": {"notes": ["The remaining notes are on the crystal's structure and ground state.", "In its magnetic order, a distortion strains the crystal by up to 1.0% and shifts atoms by up to 0.05 Å, which is averaged out in the structure that is given."]}, "run_times": {"this_property": ["The learned potential PET-OMat, first guess at the structure, which DFT may not use (32 atoms): 8 s on 4 vCPUs (Intel Xeon).", "The learned potential PET-OMat, screening and relaxations of candidate slabs, 6 runs: from 10 s (at most 96 atoms) to 10 min (at most 96 atoms, 8 faces) on 16 vCPUs, summing to 28 min.", "r²SCAN relaxation in a fixed cell, 4 runs (spin-polarised, cell with vacuum): from 7.0 min (96 atoms, 24 k-points, 6 steps) to 33 min (128 atoms, 16 k-points, 12 steps) on 16 vCPUs (AMD EPYC), summing to 70 min.", "r²SCAN single point, 6 runs (spin-polarised): from 2.4 min (32 atoms, 660 k-points) to 18 min (128 atoms, 30 k-points, cell with vacuum) on 16 vCPUs (AMD EPYC), summing to 63 min.", "r²SCAN single point (32 atoms, 720 k-points, spin-polarised): 9 s on one H100 GPU.", "Together these used 43 vCPU-hours and 9 s of an H100.", "These runs were for 4 cuts of its faces together."]}}